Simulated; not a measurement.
{"formula": "Ba3Fe2TiO9", "space_group": "P-3m1", "property": "band gap", "method": {"name": "HSE06, without phonons or spin–orbit coupling", "program": "dft", "known_error": "In our tests HSE06 and r²SCAN disagreed on which magnets are half-metals, as on Co₂MnSi and Co₂FeSi, and we have no test of one spin's gap against measurement."}, "notes": ["HSE06 exaggerates a metal's splitting of the spins, and can make a half-metal of one that really has no such gap, or no moments.", "The calculation keeps the crystal's symmetry, so it could miss a gap that needs orbitals or charges to order, or atoms to pair.", "The remaining notes are on the crystal's structure and ground state.", "r²SCAN+U can choose the wrong magnetic order, or give one to a crystal that really has none."], "caution": "The crystal's structure or ground state is in some doubt; see the notes after the results.", "values": {"band_gap_eV": 0.0, "gap_of_one_spin_eV": 2.25, "sizes_of_the_largest_moments_within_atomic_spheres_μB": {"Fe": 3.62}}, "structure": {"cell": {"a": 5.623, "c": 6.883}, "sites": [["Ba", "1a", 0, 0, 0], ["Ba", "2d", "1/3", "2/3", 0.3316], ["Fe", "2d", "1/3", "2/3", 0.8318], ["Ti", "1b", 0, 0, 0.5], ["O", "3e", 0.5, 0, 0], ["O", "6i", 0.1666, 0.8334, 0.6666]], "relaxed_in": "r²SCAN+U (U = 2.5 eV on Fe and 1.4 eV on Ti)", "starting_structure": "a calculated one from the Alexandria database"}, "ground_state": {"method": "r²SCAN+U", "program": "dft", "energy_above_hull_meV_per_atom": 51, "band_gap_eV": 0.0, "magnetic_order": "ferromagnetic"}, "notes_on_the_results": {"notes": ["The valence and conduction bands overlap, by at least 0.45 eV.", "It is a half-metal in HSE06: the minority spin has a gap of 2.25 eV, with the Fermi level about 0.3 eV above the gap's lower edge.", "In r²SCAN+U it isn't a half-metal.", "The remaining notes are on the crystal's structure and ground state.", "Another structure of this formula, one from the Materials Project in space group P6_3mc, lies 41 meV per atom below the crystal.", "The crystal comes out as a metal with its U, which suits insulators: a U favours moments, and an order of charges or orbitals that would open a gap can be missed."]}, "run_times": {"this_property": ["HSE06 single point with band energies, 2 runs (15 atoms, 100 k-points, bands at 10 k-points, spin-polarised): 89 s to 1.8 min each on 16 vCPUs (Intel Xeon).", "PBEsol+U single point, 2 runs (15 atoms, 18 k-points, spin-polarised): 8 to 13 s each on 4 vCPUs (Intel Xeon).", "PBEsol+U search for the lowest filling of the orbitals (15 atoms, 18 k-points, spin-polarised, light settings): 9 s on 4 vCPUs (Intel Xeon).", "Together these used 54 vCPU-minutes."]}}